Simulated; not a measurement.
{"film": "amorphous In–Ga–Zn oxide (In:Ga:Zn = 2:1:1)", "defect": "an oxygen vacancy", "method": "Plane-wave PAW DFT in VASP 6.6.1, with the potentials In_d, Ga_d_GW, Zn, O and H, at 450 eV, in a periodic amorphous cell of about 72 metal atoms, made self-consistent at the one k-point (¼, ¼, ¼). Each run begins with a rough one in PBEsol, which in a charged cell gives a BRMIX warning, as it starts from neutral atoms. Every run is a single point at a structure that r²SCAN relaxed in our DFT code, in a cell that a learned potential had quenched. A defect's structure is a minimum from a search about one site. It needn't be the lowest there, nor its charge the stable one. The cell has one defect for about 100 O, and a uniform background cancels any charge. Its O are matched to the perfect film's by the least movement, which also names any vacant site, and a distance from the defect is from the nearest of that site and its H. r²SCAN and LAK are meta-GGAs, and HSE06 is a screened hybrid. A quadrupole coupling, as NMR sees it, is C_Q = eQV_zz/h, where V_zz is the largest principal value in size of the electric field gradient at the nucleus, with the atoms at rest and no spin. η is that tensor's asymmetry, from 0 to 1, and near 1 the sign of C_Q means little. Q is 2.85783 for ²H, −25.58 for ¹⁷O, 772 for ¹¹⁵In, 107 for ⁷¹Ga and 122 for ⁶⁷Zn, in mb (Pyykkö, Mol. Phys. 116, 1328, 2018), the last good to 8%. The cores are frozen, so their polarisation is left out. The atoms described are any H, any hydroxyl's O, the nearest metal to any H on metal and, where electrons are trapped, the nearby metal or pair of metals whose spheres gain most s electrons in r²SCAN. Beside an H, those must also match the metals that hold the electrons in our DFT code. If that leaves no O or no metal, the most changed one is added, which is that within 4 Å whose 1s level the defect moves most, up or down. In, Ga and Zn count as bonded to O within 2.65, 2.35 and 2.5 Å, and to H within 2.45, 2.2 and 2.25, and H to O within 1.3.", "film's_making": "The film is modelled by 8 cubic, periodic and stoichiometric cells of 171 atoms, with no surface and no hydrogen of their own. A learned potential cooled each from a melt, at 10 K/ps from 1,900 to 700 K, at no pressure. r²SCAN relaxed the cells to zero pressure, though a cube keeps a shear stress of about 1 GPa, and aged them: it put a vacancy (neutral, and +2) or a proton at each O, or a hydride beside each metal atom, relaxed, undid that and relaxed again, and kept any form that was over 0.04 eV lower with no O–O or metal–metal bond. A wider search can still find lower ones. A sputtered or ALD film isn't made so, and its structure may differ.", "known_errors": "Against PySCF's r²SCAN with all electrons in 11 small molecules, the gradients at In, Ga and Zn were on average 10 to 12% too small with the usual potentials, and 2 to 4% with semicore ones, which free the next s and p shells. With either they were about 4% too small at O, and 3% too large at H. In four cells of amorphous InGaZnO₄, semicore potentials raised In's by 10%, Ga's by 9% and Zn's by 4%. No value here is corrected for that. In five defects' cells with the usual potentials, a cutoff of 600 eV or four k-points moved an element's in r²SCAN by under 1% on average. No larger cell was tried, and no second code has repeated a film.", "lab_check": "Against seven measured couplings of Zn, Ga and O in crystalline oxides and hydroxides, r²SCAN's median miss was 20%, which misses our bar of 15%, LAK's 20% and HSE06's 18%. r²SCAN's were 20 to 26% too small at three Ga, 43% at the one Zn, and up to 17% too large at three O. With semicore potentials, which we tried afterwards, its median miss was 18%. We found none at In or H, or in a film.", "series": "Quadrupole couplings: oxygen vacancies in amorphous In–Ga–Zn oxide (In:Ga:Zn = 2:1:1)", "cell": {"name": "cell 2, site 84", "atoms_with_no_defect": "In36 Ga18 Zn18 O99", "side_Å": 13.01, "film's_density_g/cm³": 6.1}, "charge": "0", "metals_about_the_vacant_site_in_the_perfect_film": "In2GaZn", "atoms_within_4_Å_of_the_defect_or_described_below,_by_their_numbers_in_this_cell,_xyz_in_Å": "the vacant site: 0.00 0.00 0.00; Zn 65: 1.25 -0.09 0.68; O 83: -1.41 1.08 -1.21; In 2: -0.62 2.06 0.67; O 152: 0.66 -1.90 1.28; In 21: -1.07 -2.14 0.04; Ga 37: -0.55 -0.01 -2.37; O 107: -0.17 -1.77 -1.83; O 94: 2.49 0.73 -0.68; O 100: 0.96 0.76 -3.03; O 157: 2.59 0.44 2.07; O 161: -2.68 1.62 1.31; O 114: -3.01 -1.51 -0.60; O 72: -1.98 -2.02 1.96; O 149: 0.95 3.31 -0.64; Zn 55: -0.37 -1.70 3.06; Zn 68: 1.90 2.25 -1.94; In 7: -3.41 -0.43 1.34; O 79: 2.78 -2.16 -1.30; In 0: 1.15 1.40 3.30; O 140: 0.68 3.12 2.19; In 35: 3.12 -0.44 -2.33; Ga 44: -2.24 2.65 -1.84; Zn 60: -3.43 -0.17 -2.02", "about_this_form": ["A wider search in r²SCAN has since found a lower form at this site and charge.", "In r²SCAN this form's highest filled level lies over the conduction edge or within 0.3 eV of it, so in a larger cell the band may take its electrons.", "The perfect film here is a lower form of the cell, to which the search for this defect led."], "nuclei": [{"nucleus": "¹⁷O of atom 79", "is": "the most changed O within 4 Å", "neighbours_(and_how_many_O_each_metal_has)": "Ga at 1.92 Å (5 O), In at 2.02 Å (5 O), In at 2.03 Å (6 O)", "from_the_defect_Å": 3.75, "in_the_perfect_film": "Ga at 2.01 Å (5 O), In at 2.07 Å (5 O), In at 2.08 Å (6 O), Zn at 2.18 Å (5 O)", "moved_from_there_Å": 0.29, "in_the_perfect_film_in_r²SCAN": {"C_Q_MHz": -1.91, "η": 0.81}, "C_Q_MHz": {"r²SCAN": 4.74, "LAK": 4.37, "HSE06": 4.97}, "η": {"r²SCAN": 0.53, "LAK": 0.56, "HSE06": 0.53}}, {"nucleus": "¹¹⁵In of atom 2", "is": "a metal with a share of the trapped electrons", "neighbours": "O at 2.14, 2.20, 2.26, 2.26 and 2.40 Å; nearest metal Zn at 2.85 Å", "from_the_defect_Å": 2.25, "in_the_perfect_film": "O at 2.11, 2.15, 2.21, 2.22, 2.26 and 2.28 Å; nearest metal Ga at 3.05 Å", "moved_from_there_Å": 0.2, "s_electrons_gained_in_r²SCAN": 0.11, "in_the_perfect_film_in_r²SCAN": {"C_Q_MHz": 73, "η": 0.97}, "C_Q_MHz": {"r²SCAN": -230, "LAK": -244, "HSE06": -252}, "η": {"r²SCAN": 0.63, "LAK": 0.59, "HSE06": 0.61}}, {"nucleus": "⁶⁷Zn of atom 65", "is": "a metal with a share of the trapped electrons", "neighbours": "O at 2.00, 2.00 and 2.02 Å; nearest metal In at 2.85 Å", "from_the_defect_Å": 1.43, "in_the_perfect_film": "O at 1.98, 2.03, 2.11, 2.12 and 2.18 Å; nearest metal In at 3.06 Å", "moved_from_there_Å": 0.85, "s_electrons_gained_in_r²SCAN": 0.1, "in_the_perfect_film_in_r²SCAN": {"C_Q_MHz": 6.9, "η": 0.43}, "C_Q_MHz": {"r²SCAN": -16.3, "LAK": -15.9, "HSE06": -16.2}, "η": {"r²SCAN": 0.92, "LAK": 0.93, "HSE06": 0.9}}], "other_atoms_within_4_Å": {"columns": "the atom (and its neighbours), its distance from the defect in Å, C_Q in MHz in the perfect film in r²SCAN, the same here in r²SCAN, LAK and HSE06, and η here in r²SCAN", "rows": ["O 83 (InGa2, was InGa2Zn) 2.15 -3.21 -3.78 -3.67 -4.01 0.75", "O 152 (In2Zn2) 2.39 2.24 -2.39 -2.22 -2.39 0.33", "In 21 (5 O, was 6 O) 2.39 103 152 151 160 0.42", "Ga 37 (4 O, was 5 O) 2.44 12.2 21.4 21.5 22.3 0.32", "O 107 (In3Ga) 2.56 2.75 3.88 3.66 4.02 0.48", "O 94 (In2Zn2) 2.68 -2.35 2.00 1.86 2.06 0.13", "O 100 (In2GaZn) 3.27 4.22 4.30 4.04 4.46 0.49", "O 157 (In3Zn) 3.35 -2.05 2.54 2.34 2.70 0.92", "O 161 (In2Ga) 3.40 4.61 3.50 3.26 3.66 0.21", "O 114 (In2GaZn) 3.42 -2.77 -2.41 -2.33 -2.51 0.32", "O 72 (In3Zn) 3.44 2.35 2.19 2.21 2.21 0.18", "O 149 (In3Zn) 3.50 1.74 2.32 2.28 2.42 0.58", "Zn 55 (4 O) 3.52 -16.9 -21.3 -21.7 -22.2 0.46", "Zn 68 (4 O) 3.53 18.3 20.8 21.2 21.1 0.25", "In 7 (6 O) 3.69 192 205 202 217 0.29", "In 0 (4 O) 3.77 -232 -220 -217 -234 0.68", "O 140 (In3Zn) 3.87 3.08 2.31 2.01 2.42 0.71", "In 35 (6 O) 3.92 305 345 343 363 0.85", "Ga 44 (5 O) 3.93 -17.8 12.9 13.0 13.5 0.49", "Zn 60 (4 O, was 5 O) 3.99 18.6 -24.4 -24.9 -25.2 0.93"]}, "run_times": ["r²SCAN ground state, with core levels and field gradients, in VASP, 2 runs (170 to 171 atoms): 737 to 908 s each on 16 vCPUs (AMD EPYC).", "LAK ground state, with core levels and field gradients, in VASP (170 atoms): 960 s on 16 vCPUs (AMD EPYC).", "HSE06 ground state, with core levels and field gradients, in VASP (170 atoms): 3,484 s on 16 vCPUs (AMD EPYC)."]}